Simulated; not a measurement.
{"formula": "InPSeS3", "space_group": "P1", "property": "shifts of the vibrations at Γ with pressure", "method": {"name": "harmonic modes at Γ, from force constants by displacements in r²SCAN+rVV10, in cells with 2% less and more volume, with the shape and atoms relaxed", "program": "The DFT code, with our own scripts for the modes and their slopes", "known_error": "In our tests on 14 insulators without moments, half of 62 measured slopes, all under 10 cm⁻¹ per GPa, were met within 0.4, and nine in ten within 1.1."}, "notes": ["A Grüneisen parameter is −d ln ν/d ln V, and a slope is that times the frequency over the bulk modulus, both at zero pressure and 0 K.", "In our tests, two codes' Grüneisen parameters differed by up to 0.15 for lines above 170 cm⁻¹, and mostly by up to 0.4 for those from 90 to 150, and none under 90 was compared. For a line near 90 cm⁻¹ that pressure softens fast, they were −5.9 and −4.4.", "Polar modes are taken at their transverse frequencies.", "The cell's angles change too, so the axes' changes needn't add up to the volume's.", "The remaining notes are on the crystal's structure and ground state.", "The gap in r²SCAN+rVV10 is typically 20 to 30% too narrow, by our tests."], "values": {"highest_mode_slope_cm-1_per_GPa": 5.0, "highest_mode_gruneisen_parameter": 0.23, "least_gruneisen_parameter_of_modes_from_50_cm-1": 0.17, "modes": [{"frequency_cm-1": 67, "symmetry": "A", "allowed_in": "Raman and infrared", "gruneisen_parameter": 1.0, "slope_cm-1_per_GPa": 2.8, "kinetic_energy_and_motion": "Se 55%, S 23%, In 21%; turns PSeS₃ groups"}, {"frequency_cm-1": 87, "symmetry": "A", "allowed_in": "Raman and infrared", "gruneisen_parameter": 1.2, "slope_cm-1_per_GPa": 4.1, "kinetic_energy_and_motion": "S 77%, In 15%; turns PSeS₃ groups"}, {"frequency_cm-1": 105, "symmetry": "A", "allowed_in": "Raman and infrared", "gruneisen_parameter": 0.4, "slope_cm-1_per_GPa": 1.7, "kinetic_energy_and_motion": "In 49%, S 33%, Se 15%"}, {"frequency_cm-1": 139, "symmetry": "A", "allowed_in": "Raman and infrared", "gruneisen_parameter": 0.6, "slope_cm-1_per_GPa": 3.5, "kinetic_energy_and_motion": "S 70%"}, {"frequency_cm-1": 153, "symmetry": "A", "allowed_in": "Raman and infrared", "gruneisen_parameter": 0.5, "slope_cm-1_per_GPa": 2.9, "kinetic_energy_and_motion": "S 44%, Se 26%, In 23%"}, {"frequency_cm-1": 172, "symmetry": "A", "allowed_in": "Raman and infrared", "gruneisen_parameter": 0.52, "slope_cm-1_per_GPa": 3.6, "kinetic_energy_and_motion": "S 46%, In 32%, P 18%"}, {"frequency_cm-1": 212, "symmetry": "A", "allowed_in": "Raman and infrared", "gruneisen_parameter": 0.68, "slope_cm-1_per_GPa": 5.8, "kinetic_energy_and_motion": "Se 60%, S 27%; stretches In–Se"}, {"frequency_cm-1": 228, "symmetry": "A", "allowed_in": "Raman and infrared", "gruneisen_parameter": 0.31, "slope_cm-1_per_GPa": 2.8, "kinetic_energy_and_motion": "S 58%, P 20%, Se 17%; bends PSeS₃ groups"}, {"frequency_cm-1": 284, "symmetry": "A", "allowed_in": "Raman and infrared", "gruneisen_parameter": 0.63, "slope_cm-1_per_GPa": 7.2, "kinetic_energy_and_motion": "S 83%; bends PSeS₃ groups"}, {"frequency_cm-1": 308, "symmetry": "A", "allowed_in": "Raman and infrared", "gruneisen_parameter": 0.49, "slope_cm-1_per_GPa": 6.0, "kinetic_energy_and_motion": "S 78%; bends PSeS₃ groups"}, {"frequency_cm-1": 320, "symmetry": "A", "allowed_in": "Raman and infrared", "gruneisen_parameter": 0.38, "slope_cm-1_per_GPa": 4.9, "kinetic_energy_and_motion": "S 87%; bends PSeS₃ groups"}, {"frequency_cm-1": 361, "symmetry": "A", "allowed_in": "Raman and infrared", "gruneisen_parameter": 0.17, "slope_cm-1_per_GPa": 2.4, "kinetic_energy_and_motion": "S 66%, P 21%; stretches P–Se"}, {"frequency_cm-1": 475, "symmetry": "A", "allowed_in": "Raman and infrared", "gruneisen_parameter": 0.24, "slope_cm-1_per_GPa": 4.6, "kinetic_energy_and_motion": "P 57%, S 40%; stretches P–S"}, {"frequency_cm-1": 528, "symmetry": "A", "allowed_in": "Raman and infrared", "gruneisen_parameter": 0.27, "slope_cm-1_per_GPa": 5.7, "kinetic_energy_and_motion": "P 60%, S 39%; stretches P–S antisymmetrically"}, {"frequency_cm-1": 545, "symmetry": "A", "allowed_in": "Raman and infrared", "gruneisen_parameter": 0.23, "slope_cm-1_per_GPa": 5.0, "kinetic_energy_and_motion": "P 61%, S 39%; stretches P–S antisymmetrically"}], "bulk_modulus_GPa": 25, "percent_change_of_axes_for_1_percent_of_volume": {"a": 0.42, "b": 0.51, "c": 0.25}}, "structure": {"cell": {"a": 5.692, "b": 5.763, "c": 6.046, "alpha": 117.24, "beta": 117.59, "gamma": 90.48}, "sites": [["In", "1a", 0, 0, 0], ["P", "1a", 0.2583, 0.7604, 0.5043], ["Se", "1a", 0.8713, 0.4353, 0.2512], ["S", "1a", 0.1811, 0.1072, 0.7406], ["S", "1a", 0.3733, 0.835, 0.2628], ["S", "1a", 0.5641, 0.6363, 0.7363]], "relaxed_in": "r²SCAN+rVV10", "starting_structure": "a calculated one from the Open Quantum Materials Database"}, "ground_state": {"method": "r²SCAN+rVV10", "program": "dft", "energy_above_hull_meV_per_atom": 26, "magnetic_order": "none"}, "notes_on_the_results": {"notes": ["A separate calculation of its harmonic spectrum, by frozen waves, found no imaginary mode at its own wavevectors."]}, "run_times": {"this_property": ["r²SCAN+rVV10 relaxation in a fixed cell, 11 runs (6 atoms, 294 k-points): from 12 s (1 step) to 45 s (5 steps) on 16 vCPUs (AMD EPYC), summing to 5.5 min.", "r²SCAN+rVV10 finite-difference Γ-point phonons with their ground state, 3 runs (6 atoms, 5×5×5 k-mesh): 1.7 to 2.1 min each on 16 vCPUs (Intel Xeon), summing to 5.6 min.", "Together these used 3.0 vCPU-hours."]}}